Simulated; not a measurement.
{"formula": "Au4SnSb2", "space_group": "C2/c", "property": "relaxed structure and formation energy", "method": {"name": "r²SCAN", "program": "dft", "known_error": "On compounds other than oxides and halides in our tests, it missed measured formation enthalpies by 0.06 eV per atom and volumes by 1.6% on average. Its competing phases and elements may have used any of our builds. Put on one zero, their energies agreed within 0.13 meV per atom in nine of ten, but about one magnetic run in fifty ended in another state."}, "notes": ["A learned potential took the relaxation's first steps, and DFT finished it. No distortion of lower symmetry was looked for, except any that an order of spins or orbitals brings, so the crystal may be unstable against one.", "The values with spin–orbit coupling rest on a further run, with no atom moved. All the others leave it out.", "The hull is built from a list of measured and predicted phases of these elements, in the same method. Most of those were relaxed by a learned potential and then loosely by DFT, which in a few left the potential's cell as it was.", "In our tests the cohesive energies of 22 transition metals missed by 0.4 eV per atom on average, and a compound carries its elements' errors in proportion.", "The states at the Fermi level are averaged over about 0.1 eV.", "A label such as Au1 counts that element's sites, in the structure's order.", "The formation energy is relative to fcc Au, grey Sn and rhombohedral Sb.", "Our list of phases has no other structure of this formula, so none was compared.", "r²SCAN puts grey tin, the reference for Sn, about 0.1 eV per atom too far below white tin, the metal (against the real difference in Mehl et al., arXiv:2010.07168). So a metal's formation energy can be about 0.1 eV too high for each Sn atom, as our fit to measured intermetallics also finds, with a wide scatter. That changes its energy above the hull only where elemental Sn is a competing phase."], "values": {"formation_energy_eV_per_atom": -0.007, "energy_above_hull_meV_per_atom": 56, "cohesive_energy_eV_per_atom": 3.16, "band_gap_eV": 0.0, "states_at_fermi_level_per_eV_per_atom": 0.32, "unenhanced_sommerfeld_coefficient_mJ_per_K2_per_mol_of_atoms": 0.75, "density_g_per_cm3": 12.29, "volume_Å3_per_atom": 22.19, "magnetic_order": "none", "formation_energy_with_spin_orbit_eV_per_atom": -0.005, "band_gap_with_spin_orbit_eV": 0.0, "states_at_fermi_level_with_spin_orbit_per_eV_per_atom": 0.32, "dimensions_of_bonding": 3, "is_polar": false, "nearest_neighbours_Å": {"Au–Sb": 2.75, "Au–Sn": 2.82}, "neighbours": {"Au1": "2 Sb at 2.80 and 2.85 Å, 5 Au at 2.82 to 3.19 Å and 1 Sn at 2.82 Å", "Au2": "2 Sb at 2.75 and 2.91 Å, 2 Sn at 2.82 and 2.90 Å and 4 Au (2 at 2.82 to 2.84 and 2 at 3.19 to 3.27 Å)", "Sn": "6 Au (4 at 2.82 and 2 at 2.90 Å) and 2 Sb at 3.45 Å", "Sb": "4 Au at 2.75 to 2.91 Å, 1 Sb at 3.01 Å and 1 Sn at 3.45 Å"}, "lowest_mixture_of_other_formulas": [{"formula": "AuSb2", "space_group": "Pa-3", "share_of_atoms": 0.429, "formation_energy_eV_per_atom": -0.059, "structure_is_from": "the Materials Project"}, {"formula": "AuSn", "space_group": "P6_3/mmc", "share_of_atoms": 0.286, "formation_energy_eV_per_atom": -0.13, "structure_is_from": "the Materials Project"}, {"formula": "Au", "share_of_atoms": 0.286}], "energy_above_that_mixture_meV_per_atom": 56}, "structure": {"cell": {"a": 13.299, "b": 6.71, "c": 7.222, "beta": 105.39}, "sites": [["Au", "8f", 0.0918, 0.0211, 0.1628], ["Au", "8f", 0.1004, 0.3231, 0.4387], ["Sn", "4e", 0, 0.6659, 0.25], ["Sb", "8f", 0.2125, 0.3689, 0.1453]], "relaxed_in": "r²SCAN", "before_relaxation": {"source": "a calculated one from the Alexandria database", "space_group": "C2/c", "cell": {"a": 13.422, "b": 6.808, "c": 7.234, "beta": 105.64}, "sites": [["Au", "8f", 0.0905, 0.0267, 0.1605], ["Au", "8f", 0.1028, 0.3225, 0.4437], ["Sn", "4e", 0, 0.6642, 0.25], ["Sb", "8f", 0.2148, 0.3692, 0.1506]]}}, "notes_on_the_results": {"notes": ["The relaxed crystal is itself among the listed phases, one from Alexandria.", "No lower state came from starting with parallel spins."]}, "run_times": {"relaxation_and_ground_state": ["The learned potential PET-MAD, first guess at the structure, which DFT may not use (14 atoms): 19 s on 4 vCPUs (AMD EPYC).", "r²SCAN single point, 2 runs (14 atoms): 25 s (120 k-points, light settings) and 32 s (30 k-points, spin-polarised) on 4 vCPUs (Intel Xeon).", "r²SCAN single point, 3 runs (14 atoms): from 12 s (120 k-points, spin-polarised, light settings) to 16 s (300 k-points) on 16 vCPUs (AMD EPYC), summing to 41 s.", "r²SCAN relaxation, 2 runs (14 atoms): 15 s (135 k-points, 7 steps) and 27 s (300 k-points, 5 steps) on 16 vCPUs (AMD EPYC).", "r²SCAN single point with band energies (14 atoms, 144 k-points, bands at 219 k-points): 95 s on 16 vCPUs (Intel Xeon).", "r²SCAN single point with density of states (14 atoms, 75 k-points, 600-point k-mesh for the density of states): 20 s on 16 vCPUs (AMD EPYC).", "r²SCAN+SOC single point with density of states (14 atoms, 75 k-points, 600-point k-mesh for the density of states): 62 s on 16 vCPUs (AMD EPYC).", "Together these used 74 vCPU-minutes."]}}